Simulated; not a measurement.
{"material": "amorphous Ti₀.₆Zr₀.₄O₂ on GaN", "family": "amorphous insulators on GaN and silicon carbide", "design": {"channel": "GaN", "host": "Ti", "guest": "Zr", "share": 0.4, "nitrogen": 0}, "what": "one periodic stack of amorphous Ti₀.₆Zr₀.₄O₂ and GaN(0001), with two interfaces", "formula": "Ga120Ti21Zr14H18N120O79", "method": "Quenched from the melt with the learned potential PET-MAD, and partly relaxed in r²SCAN with the channel's inner planes held. The barriers use this stack's line-up, HSE06 edges for the channel, and dielectric-dependent PBE0 edges for the vibrating glass. The channel is two mirrored halves, whose backs are capped with hydrogen and face each other across a gap.", "check_against_measurements": {"summary": "Barriers for holes were compared with 18 photoemission values from three groups, mostly of simple oxides on GaN. A change of insulator within one group's values was 0.63 eV off, against 1.03 eV for predicting no change, but among the metal oxides alone it was hardly better than predicting no change. Barriers for electrons failed the same check (1.6 eV off, no better than no change), and oxynitrides, the interface's own dipole and the other properties are unchecked.", "properties": {"barrier for holes": {"bar": "missed, with an error in a change of 0.63 eV, where 0.5 was allowed and predicting no change gives 1.03", "least_change_taken_as_resolved": "0.65 eV"}}, "failed": {"barrier for electrons": "an error in a change of 1.63 eV, against a bar of 0.50 and 1.60 for predicting no change"}}, "known_limit": "Against 12 measured cases on GaN and SiC, ten of this method's conduction edges were within about 0.8 eV, as often high as low. MgO's was about 3 eV too low, and that of an oxide of Al and Ti 1.5 eV too high. So a change in the barrier for electrons between insulators was no better than predicting none.", "caveats": ["By our own rule, a cell is partly crystallised if its cations' strongest Bragg peak is over half a perfect crystal's. Glassy ones have 0.15 to 0.4 of it, and some lie between.", "The hybrid's gaps of these glasses can miss those of real films by about 2 eV either way. Silica's is 9.9 eV against a measured 8.9 (Afanas'ev and Stesmans, 2000), and MgO's barriers on GaN are 2.3 eV for holes and 0.1 for electrons, against a measured 1.2 and 2.8 (Supardan and colleagues, 2019)."], "against_photoemission": "This very pair wasn't compared. In the check's TiO₂ on GaN, the insulator's conduction edge over the channel's valence edge is 0.53 eV above one group's measured value, and the barrier for holes is 0.34 eV above one group's measured value. This design may miss by another amount.", "quench_ps": 14.1, "partly_crystallised": false, "strongest_bragg_peak_of_the_cations": 0.247, "barriers_ev": {"electrons": 0.801, "holes": 1.014}, "r2scan_gap_at_one_k_point_ev": 2.402, "largest_force_left_ev_angstrom": 0.072, "structure_from_learned_potential": {"lattice_angstrom": [[9.567, 5.524, 0.0], [-9.567, 5.524, 0.0], [0.0, 0.0, 45.244]], "sites_fractional": [["Ga", 0.0006, 0.5021, 0.6221], ["Ga", 0.162, 0.8348, 0.6215], ["Ga", 0.999, 0.0029, 0.6202], ["Ga", 0.1638, 0.3346, 0.6205], ["Ga", 0.3319, 0.6666, 0.6183], ["Ga", 0.3301, 0.1666, 0.6176], ["Ga", 0.4993, 0.4999, 0.6186], ["Ga", 0.6644, 0.8338, 0.6193], ["Ga", 0.4998, 0.0014, 0.6189], ["Ga", 0.6649, 0.3341, 0.6188], ["Ga", 0.8296, 0.6641, 0.6225], ["Ga", 0.8339, 0.1677, 0.6206], ["N", 0.1653, 0.6701, 0.6065], ["N", 0.3304, 0.9977, 0.6057], ["N", 0.1649, 0.1692, 0.6054], ["N", 0.3309, 0.4977, 0.6052], ["N", 0.4978, 0.8347, 0.6051], ["N", 0.4977, 0.333, 0.6048], ["N", 0.6677, 0.6683, 0.6058], ["N", 0.832, 0.0002, 0.6059], ["N", 0.6681, 0.1685, 0.6057], ["N", 0.8334, 0.5001, 0.6066], ["N", 0.9944, 0.8327, 0.6068], ["N", 0.9977, 0.3354, 0.6062], ["Ga", 0.166, 0.6672, 0.5632], ["Ga", 0.3325, 0.9987, 0.5627], ["Ga", 0.1661, 0.1673, 0.5625], ["Ga", 0.3327, 0.499, 0.5625], ["Ga", 0.4998, 0.8335, 0.5623], ["Ga", 0.4999, 0.3334, 0.5621], ["Ga", 0.6678, 0.6672, 0.5629], ["Ga", 0.8334, 0.0001, 0.5629], ["Ga", 0.6675, 0.1671, 0.5627], ["Ga", 0.8341, 0.5006, 0.5633], ["Ga", 0.9989, 0.8329, 0.5635], ["Ga", 0.9996, 0.334, 0.5632], ["N", 0.0, 0.5, 0.5486], ["N", 0.1667, 0.8333, 0.5486], ["N", 0.0, 0.0, 0.5486], ["N", 0.1667, 0.3333, 0.5486], ["N", 0.3333, 0.6667, 0.5486], ["N", 0.3333, 0.1667, 0.5486], ["N", 0.5, 0.5, 0.5486], ["N", 0.6667, 0.8333, 0.5486], ["N", 0.5, 0.0, 0.5486], ["N", 0.6667, 0.3333, 0.5486], ["N", 0.8333, 0.6667, 0.5486], ["N", 0.8333, 0.1667, 0.5486], ["Ga", 0.0, 0.5, 0.5053], ["Ga", 0.1667, 0.8333, 0.5053], ["Ga", 0.0, 0.0, 0.5053], ["Ga", 0.1667, 0.3333, 0.5053], ["Ga", 0.3333, 0.6667, 0.5053], ["Ga", 0.3333, 0.1667, 0.5053], ["Ga", 0.5, 0.5, 0.5053], ["Ga", 0.6667, 0.8333, 0.5053], ["Ga", 0.5, 0.0, 0.5053], ["Ga", 0.6667, 0.3333, 0.5053], ["Ga", 0.8333, 0.6667, 0.5053], ["Ga", 0.8333, 0.1667, 0.5053], ["N", 0.1667, 0.6667, 0.4912], ["N", 0.3333, 1.0, 0.4912], ["N", 0.1667, 0.1667, 0.4912], ["N", 0.3333, 0.5, 0.4912], ["N", 0.5, 0.8333, 0.4912], ["N", 0.5, 0.3333, 0.4912], ["N", 0.6667, 0.6667, 0.4912], ["N", 0.8333, 1.0, 0.4912], ["N", 0.6667, 0.1667, 0.4912], ["N", 0.8333, 0.5, 0.4912], ["N", 0.0, 0.8333, 0.4912], ["N", 1.0, 0.3333, 0.4912], ["Ga", 0.1667, 0.6667, 0.4479], ["Ga", 0.3333, 1.0, 0.4479], ["Ga", 0.1667, 0.1667, 0.4479], ["Ga", 0.3333, 0.5, 0.4479], ["Ga", 0.5, 0.8333, 0.4479], ["Ga", 0.5, 0.3333, 0.4479], ["Ga", 0.6667, 0.6667, 0.4479], ["Ga", 0.8333, 1.0, 0.4479], ["Ga", 0.6667, 0.1667, 0.4479], ["Ga", 0.8333, 0.5, 0.4479], ["Ga", 0.0, 0.8333, 0.4479], ["Ga", 1.0, 0.3333, 0.4479], ["N", 0.0, 0.5, 0.4338], ["N", 0.1667, 0.8333, 0.4338], ["N", 0.0, 0.0, 0.4338], ["N", 0.1667, 0.3333, 0.4338], ["N", 0.3333, 0.6667, 0.4338], ["N", 0.3333, 0.1667, 0.4338], ["N", 0.5, 0.5, 0.4338], ["N", 0.6667, 0.8333, 0.4338], ["N", 0.5, 0.0, 0.4338], ["N", 0.6667, 0.3333, 0.4338], ["N", 0.8333, 0.6667, 0.4338], ["N", 0.8333, 0.1667, 0.4338], ["Ga", 0.0, 0.5, 0.3905], ["Ga", 0.1667, 0.8333, 0.3905], ["Ga", 0.0, 0.0, 0.3905], ["Ga", 0.1667, 0.3333, 0.3905], ["Ga", 0.3333, 0.6667, 0.3905], ["Ga", 0.3333, 0.1667, 0.3905], ["Ga", 0.5, 0.5, 0.3905], ["Ga", 0.6667, 0.8333, 0.3905], ["Ga", 0.5, 0.0, 0.3905], ["Ga", 0.6667, 0.3333, 0.3905], ["Ga", 0.8333, 0.6667, 0.3905], ["Ga", 0.8333, 0.1667, 0.3905], ["N", 0.1667, 0.6667, 0.3764], ["N", 0.3333, 1.0, 0.3764], ["N", 0.1667, 0.1667, 0.3764], ["N", 0.3333, 0.5, 0.3764], ["N", 0.5, 0.8333, 0.3764], ["N", 0.5, 0.3333, 0.3764], ["N", 0.6667, 0.6667, 0.3764], ["N", 0.8333, 1.0, 0.3764], ["N", 0.6667, 0.1667, 0.3764], ["N", 0.8333, 0.5, 0.3764], ["N", 0.0, 0.8333, 0.3764], ["N", 1.0, 0.3333, 0.3764], ["H", 0.3333, 1.0, 0.3538], ["H", 0.1667, 0.1667, 0.3538], ["H", 0.3333, 0.5, 0.3538], ["H", 0.5, 0.8333, 0.3538], ["H", 0.6667, 0.6667, 0.3538], ["H", 0.6667, 0.1667, 0.3538], ["H", 0.8333, 0.5, 0.3538], ["H", 0.0, 0.8333, 0.3538], ["H", 1.0, 0.3333, 0.3538], ["Ga", 0.0012, 0.5014, 0.0016], ["Ga", 0.1686, 0.8367, 0.9997], ["Ga", 0.0069, 0.0016, 1.0], ["Ga", 0.1688, 0.3332, 0.0008], ["Ga", 0.3341, 0.665, 0.002], ["Ga", 0.3386, 0.1719, 0.0014], ["Ga", 0.5031, 0.5027, 0.0006], ["Ga", 0.6748, 0.835, 0.0005], ["Ga", 0.5023, 0.9958, 0.9998], ["Ga", 0.665, 0.33, 0.9995], ["Ga", 0.8375, 0.6657, 0.9991], ["Ga", 0.8308, 0.1684, 0.9998], ["N", 0.1695, 0.6708, 0.0145], ["N", 0.3374, 0.0018, 0.0134], ["N", 0.17, 0.1688, 0.0148], ["N", 0.3342, 0.4997, 0.0151], ["N", 0.5031, 0.8302, 0.0143], ["N", 0.5036, 0.3366, 0.0148], ["N", 0.6722, 0.6674, 0.0139], ["N", 0.8394, 0.0045, 0.0138], ["N", 0.6648, 0.1636, 0.0148], ["N", 0.8321, 0.4961, 0.0141], ["N", 0.002, 0.8341, 0.0144], ["N", 0.0005, 0.3329, 0.0139], ["Ga", 0.1671, 0.6677, 0.0576], ["Ga", 0.334, 0.0001, 0.0571], ["Ga", 0.1668, 0.1668, 0.0577], ["Ga", 0.3336, 0.4997, 0.0578], ["Ga", 0.5008, 0.8333, 0.0575], ["Ga", 0.5009, 0.3339, 0.0575], ["Ga", 0.6678, 0.6668, 0.0571], ["Ga", 0.8345, 0.001, 0.057], ["Ga", 0.6665, 0.1664, 0.0574], ["Ga", 0.8326, 0.4993, 0.0572], ["Ga", 0.0001, 0.8334, 0.0572], ["Ga", 0.9999, 0.3328, 0.0573], ["N", 0.0, 0.5, 0.0715], ["N", 0.1667, 0.8333, 0.0715], ["N", 0.0, 0.0, 0.0715], ["N", 0.1667, 0.3333, 0.0715], ["N", 0.3333, 0.6667, 0.0715], ["N", 0.3333, 0.1667, 0.0715], ["N", 0.5, 0.5, 0.0715], ["N", 0.6667, 0.8333, 0.0715], ["N", 0.5, 0.0, 0.0715], ["N", 0.6667, 0.3333, 0.0715], ["N", 0.8333, 0.6667, 0.0715], ["N", 0.8333, 0.1667, 0.0715], ["Ga", 0.0, 0.5, 0.1148], ["Ga", 0.1667, 0.8333, 0.1148], ["Ga", 0.0, 0.0, 0.1148], ["Ga", 0.1667, 0.3333, 0.1148], ["Ga", 0.3333, 0.6667, 0.1148], ["Ga", 0.3333, 0.1667, 0.1148], ["Ga", 0.5, 0.5, 0.1148], ["Ga", 0.6667, 0.8333, 0.1148], ["Ga", 0.5, 0.0, 0.1148], ["Ga", 0.6667, 0.3333, 0.1148], ["Ga", 0.8333, 0.6667, 0.1148], ["Ga", 0.8333, 0.1667, 0.1148], ["N", 0.1667, 0.6667, 0.129], ["N", 0.3333, 1.0, 0.129], ["N", 0.1667, 0.1667, 0.129], ["N", 0.3333, 0.5, 0.129], ["N", 0.5, 0.8333, 0.129], ["N", 0.5, 0.3333, 0.129], ["N", 0.6667, 0.6667, 0.129], ["N", 0.8333, 1.0, 0.129], ["N", 0.6667, 0.1667, 0.129], ["N", 0.8333, 0.5, 0.129], ["N", 0.0, 0.8333, 0.129], ["N", 1.0, 0.3333, 0.129], ["Ga", 0.1667, 0.6667, 0.1722], ["Ga", 0.3333, 1.0, 0.1722], ["Ga", 0.1667, 0.1667, 0.1722], ["Ga", 0.3333, 0.5, 0.1722], ["Ga", 0.5, 0.8333, 0.1722], ["Ga", 0.5, 0.3333, 0.1722], ["Ga", 0.6667, 0.6667, 0.1722], ["Ga", 0.8333, 1.0, 0.1722], ["Ga", 0.6667, 0.1667, 0.1722], ["Ga", 0.8333, 0.5, 0.1722], ["Ga", 0.0, 0.8333, 0.1722], ["Ga", 1.0, 0.3333, 0.1722], ["N", 0.0, 0.5, 0.1864], ["N", 0.1667, 0.8333, 0.1864], ["N", 0.0, 0.0, 0.1864], ["N", 0.1667, 0.3333, 0.1864], ["N", 0.3333, 0.6667, 0.1864], ["N", 0.3333, 0.1667, 0.1864], ["N", 0.5, 0.5, 0.1864], ["N", 0.6667, 0.8333, 0.1864], ["N", 0.5, 0.0, 0.1864], ["N", 0.6667, 0.3333, 0.1864], ["N", 0.8333, 0.6667, 0.1864], ["N", 0.8333, 0.1667, 0.1864], ["Ga", 0.0, 0.5, 0.2296], ["Ga", 0.1667, 0.8333, 0.2296], ["Ga", 0.0, 0.0, 0.2296], ["Ga", 0.1667, 0.3333, 0.2296], ["Ga", 0.3333, 0.6667, 0.2296], ["Ga", 0.3333, 0.1667, 0.2296], ["Ga", 0.5, 0.5, 0.2296], ["Ga", 0.6667, 0.8333, 0.2296], ["Ga", 0.5, 0.0, 0.2296], ["Ga", 0.6667, 0.3333, 0.2296], ["Ga", 0.8333, 0.6667, 0.2296], ["Ga", 0.8333, 0.1667, 0.2296], ["N", 0.1667, 0.6667, 0.2438], ["N", 0.3333, 1.0, 0.2438], ["N", 0.1667, 0.1667, 0.2438], ["N", 0.3333, 0.5, 0.2438], ["N", 0.5, 0.8333, 0.2438], ["N", 0.5, 0.3333, 0.2438], ["N", 0.6667, 0.6667, 0.2438], ["N", 0.8333, 1.0, 0.2438], ["N", 0.6667, 0.1667, 0.2438], ["N", 0.8333, 0.5, 0.2438], ["N", 0.0, 0.8333, 0.2438], ["N", 1.0, 0.3333, 0.2438], ["H", 0.3333, 1.0, 0.2663], ["H", 0.1667, 0.1667, 0.2663], ["H", 0.3333, 0.5, 0.2663], ["H", 0.5, 0.8333, 0.2663], ["H", 0.6667, 0.6667, 0.2663], ["H", 0.6667, 0.1667, 0.2663], ["H", 0.8333, 0.5, 0.2663], ["H", 0.0, 0.8333, 0.2663], ["H", 1.0, 0.3333, 0.2663], ["O", 0.87, 0.9011, 0.9045], ["Ti", 0.3023, 0.8908, 0.8874], ["O", 0.036, 0.5232, 0.9611], ["O", 0.558, 0.8111, 0.7108], ["Zr", 0.8805, 0.0431, 0.9371], ["O", 0.098, 0.5532, 0.9087], ["O", 0.7462, 0.7346, 0.8623], ["Ti", 0.0871, 0.3786, 0.7575], ["O", 0.5231, 0.0321, 0.6598], ["O", 0.9928, 0.2024, 0.7662], ["O", 0.5158, 0.2061, 0.7738], ["O", 0.5249, 0.2959, 0.7101], ["Ti", 0.1486, 0.7454, 0.823], ["O", 0.486, 0.4964, 0.9606], ["Zr", 0.2037, 0.5345, 0.8728], ["O", 0.5005, 0.4139, 0.8979], ["O", 0.245, 0.9585, 0.8162], ["Ti", 0.3926, 0.649, 0.8018], ["O", 0.6903, 0.8494, 0.9598], ["O", 0.0439, 0.7746, 0.788], ["O", 0.1549, 0.1744, 0.8095], ["O", 0.1791, 0.3541, 0.9593], ["Ti", 0.4598, 0.1254, 0.7367], ["Zr", 0.4416, 0.0217, 0.8023], ["O", 0.5736, 0.0912, 0.7139], ["O", 0.1004, 0.9962, 0.764], ["O", 0.7702, 0.8313, 0.7483], ["Ti", 0.2687, 0.3446, 0.8204], ["O", 0.1748, 0.6523, 0.706], ["O", 0.6152, 0.6003, 0.7099], ["O", 0.2749, 0.4663, 0.9079], ["Ti", 0.7041, 0.9171, 0.8136], ["O", 0.0098, 0.7804, 0.8423], ["O", 0.0338, 0.5686, 0.8127], ["O", 0.4096, 0.0209, 0.8615], ["O", 0.4674, 0.6699, 0.7663], ["Zr", 0.9982, 0.6567, 0.6932], ["O", 0.2203, 0.1628, 0.9101], ["O", 0.0491, 0.86, 0.7125], ["O", 0.0274, 0.0402, 0.6607], ["O", 0.5203, 0.5165, 0.659], ["Ti", 0.2257, 0.0267, 0.9354], ["O", 0.0232, 0.0023, 0.8565], ["O", 0.1363, 0.3343, 0.6612], ["O", 0.0951, 0.1175, 0.7114], ["O", 0.1143, 0.3499, 0.8528], ["O", 0.3249, 0.1437, 0.6585], ["Ti", 0.9354, 0.5672, 0.7782], ["Ti", 0.1747, 0.5035, 0.9411], ["O", 0.437, 0.3986, 0.7999], ["Ti", 0.1353, 0.8598, 0.7507], ["O", 0.7376, 0.9822, 0.8513], ["Ti", 0.9321, 0.7941, 0.877], ["Zr", 0.3632, 0.3598, 0.9325], ["O", 0.1663, 0.8534, 0.9585], ["O", 0.1246, 0.8686, 0.9034], ["O", 0.2097, 0.721, 0.8603], ["O", 0.3193, 0.2808, 0.8555], ["Zr", 0.6643, 0.9978, 0.6875], ["O", 0.9822, 0.1872, 0.9069], ["Ti", 0.5828, 0.3687, 0.8034], ["Ti", 0.1874, 0.5186, 0.6876], ["O", 0.3398, 0.6404, 0.6583], ["Zr", 0.0552, 0.9596, 0.8129], ["O", 0.8099, 0.162, 0.9585], ["Ti", 0.6675, 0.4826, 0.6888], ["Ti", 0.0093, 0.1887, 0.6868], ["O", 0.843, 0.0672, 0.7124], ["Ti", 0.1512, 0.0037, 0.6848], ["Zr", 0.5461, 0.5611, 0.8652], ["O", 0.0256, 0.0187, 0.9591], ["O", 0.6373, 0.287, 0.9602], ["O", 0.3159, 0.0528, 0.7082], ["O", 0.3684, 0.5529, 0.8449], ["O", 0.7491, 0.4937, 0.7863], ["O", 0.0139, 0.6663, 0.7423], ["O", 0.8723, 0.6583, 0.9602], ["O", 0.6352, 0.8313, 0.6596], ["O", 0.0294, 0.5267, 0.6623], ["Ti", 0.4827, 0.167, 0.6787], ["O", 0.6269, 0.3249, 0.6593], ["O", 0.3284, 0.7731, 0.806], ["Zr", 0.1095, 0.1851, 0.8761], ["O", 0.509, 0.9672, 0.9591], ["O", 0.6769, 0.9814, 0.9126], ["O", 0.5567, 0.7128, 0.8975], ["O", 0.6056, 0.989, 0.797], ["Zr", 0.9421, 0.0215, 0.7472], ["Zr", 0.4998, 0.2432, 0.8687], ["O", 0.2299, 0.4633, 0.7908], ["O", 0.6396, 0.2435, 0.895], ["O", 0.1303, 0.8452, 0.6619], ["O", 0.3275, 0.1838, 0.9604], ["O", 0.8361, 0.1453, 0.6614], ["O", 0.6094, 0.4402, 0.8445], ["O", 0.0744, 0.3567, 0.7144], ["O", 0.3746, 0.8005, 0.9059], ["O", 0.5756, 0.7332, 0.819], ["O", 0.8893, 0.6413, 0.8974], ["Ti", 0.7161, 0.8757, 0.8833], ["O", 0.9601, 0.426, 0.7638], ["Zr", 0.6283, 0.1494, 0.9332], ["Zr", 0.5144, 0.803, 0.9358], ["Zr", 0.0117, 0.675, 0.9328], ["O", 0.3851, 0.0482, 0.9183], ["O", 0.8747, 0.9521, 0.7974], ["O", 0.822, 0.6288, 0.6629], ["O", 0.3345, 0.9527, 0.7591], ["Ti", 0.5984, 0.7141, 0.7376], ["O", 0.5494, 0.2099, 0.8262], ["Ti", 0.4895, 0.6431, 0.6802], ["O", 0.3304, 0.6539, 0.9594], ["O", 0.3506, 0.5408, 0.7059], ["O", 0.8088, 0.4984, 0.7087]]}, "structure_after_r2scan": {"lattice_angstrom": [[9.567, 5.524, 0.0], [-9.567, 5.524, 0.0], [0.0, 0.0, 45.244]], "sites_fractional": [["Ga", 0.001, 0.5026, 0.6221], ["Ga", 0.1623, 0.8354, 0.6217], ["Ga", 0.9996, 0.0035, 0.6201], ["Ga", 0.1641, 0.3348, 0.6204], ["Ga", 0.3323, 0.6673, 0.6181], ["Ga", 0.3305, 0.1673, 0.6175], ["Ga", 0.5001, 0.501, 0.6187], ["Ga", 0.6653, 0.8349, 0.6194], ["Ga", 0.5, 0.0021, 0.619], ["Ga", 0.6654, 0.3351, 0.6191], ["Ga", 0.8303, 0.6651, 0.6225], ["Ga", 0.8344, 0.1683, 0.6205], ["N", 0.1657, 0.6708, 0.6066], ["N", 0.3308, 0.9984, 0.6058], ["N", 0.1654, 0.1698, 0.6053], ["N", 0.3316, 0.4984, 0.6053], ["N", 0.4985, 0.8356, 0.6052], ["N", 0.4984, 0.3339, 0.605], ["N", 0.6683, 0.6693, 0.6059], ["N", 0.8329, 0.0013, 0.6059], ["N", 0.6684, 0.1695, 0.6059], ["N", 0.8339, 0.501, 0.6068], ["N", 0.9952, 0.8336, 0.6069], ["N", 0.9983, 0.3361, 0.6063], ["Ga", 0.166, 0.6674, 0.5632], ["Ga", 0.3325, 0.9987, 0.5627], ["Ga", 0.1662, 0.1674, 0.5625], ["Ga", 0.3328, 0.4991, 0.5625], ["Ga", 0.4999, 0.8337, 0.5624], ["Ga", 0.5, 0.3337, 0.5622], ["Ga", 0.668, 0.6675, 0.5629], ["Ga", 0.8335, 0.0002, 0.5629], ["Ga", 0.6675, 0.1673, 0.5628], ["Ga", 0.8341, 0.5007, 0.5634], ["Ga", 0.9989, 0.833, 0.5635], ["Ga", 0.9996, 0.3341, 0.5632], ["N", 0.0, 0.5, 0.5486], ["N", 0.1667, 0.8333, 0.5486], ["N", 0.0, 0.0, 0.5486], ["N", 0.1667, 0.3333, 0.5486], ["N", 0.3333, 0.6667, 0.5486], ["N", 0.3333, 0.1667, 0.5486], ["N", 0.5, 0.5, 0.5486], ["N", 0.6667, 0.8333, 0.5486], ["N", 0.5, 0.0, 0.5486], ["N", 0.6667, 0.3333, 0.5486], ["N", 0.8333, 0.6667, 0.5486], ["N", 0.8333, 0.1667, 0.5486], ["Ga", 0.0, 0.5, 0.5053], ["Ga", 0.1667, 0.8333, 0.5053], ["Ga", 0.0, 0.0, 0.5053], ["Ga", 0.1667, 0.3333, 0.5053], ["Ga", 0.3333, 0.6667, 0.5053], ["Ga", 0.3333, 0.1667, 0.5053], ["Ga", 0.5, 0.5, 0.5053], ["Ga", 0.6667, 0.8333, 0.5053], ["Ga", 0.5, 0.0, 0.5053], ["Ga", 0.6667, 0.3333, 0.5053], ["Ga", 0.8333, 0.6667, 0.5053], ["Ga", 0.8333, 0.1667, 0.5053], ["N", 0.1667, 0.6667, 0.4912], ["N", 0.3333, 1.0, 0.4912], ["N", 0.1667, 0.1667, 0.4912], ["N", 0.3333, 0.5, 0.4912], ["N", 0.5, 0.8333, 0.4912], ["N", 0.5, 0.3333, 0.4912], ["N", 0.6667, 0.6667, 0.4912], ["N", 0.8333, 1.0, 0.4912], ["N", 0.6667, 0.1667, 0.4912], ["N", 0.8333, 0.5, 0.4912], ["N", 0.0, 0.8333, 0.4912], ["N", 1.0, 0.3333, 0.4912], ["Ga", 0.1667, 0.6667, 0.4479], ["Ga", 0.3333, 1.0, 0.4479], ["Ga", 0.1667, 0.1667, 0.4479], ["Ga", 0.3333, 0.5, 0.4479], ["Ga", 0.5, 0.8333, 0.4479], ["Ga", 0.5, 0.3333, 0.4479], ["Ga", 0.6667, 0.6667, 0.4479], ["Ga", 0.8333, 1.0, 0.4479], ["Ga", 0.6667, 0.1667, 0.4479], ["Ga", 0.8333, 0.5, 0.4479], ["Ga", 0.0, 0.8333, 0.4479], ["Ga", 1.0, 0.3333, 0.4479], ["N", 0.0, 0.5, 0.4338], ["N", 0.1667, 0.8333, 0.4338], ["N", 0.0, 0.0, 0.4338], ["N", 0.1667, 0.3333, 0.4338], ["N", 0.3333, 0.6667, 0.4338], ["N", 0.3333, 0.1667, 0.4338], ["N", 0.5, 0.5, 0.4338], ["N", 0.6667, 0.8333, 0.4338], ["N", 0.5, 0.0, 0.4338], ["N", 0.6667, 0.3333, 0.4338], ["N", 0.8333, 0.6667, 0.4338], ["N", 0.8333, 0.1667, 0.4338], ["Ga", 0.0, 0.5, 0.3905], ["Ga", 0.1667, 0.8333, 0.3905], ["Ga", 0.0, 0.0, 0.3905], ["Ga", 0.1667, 0.3333, 0.3905], ["Ga", 0.3333, 0.6667, 0.3905], ["Ga", 0.3333, 0.1667, 0.3905], ["Ga", 0.5, 0.5, 0.3905], ["Ga", 0.6667, 0.8333, 0.3905], ["Ga", 0.5, 0.0, 0.3905], ["Ga", 0.6667, 0.3333, 0.3905], ["Ga", 0.8333, 0.6667, 0.3905], ["Ga", 0.8333, 0.1667, 0.3905], ["N", 0.1667, 0.6667, 0.3764], ["N", 0.3333, 1.0, 0.3764], ["N", 0.1667, 0.1667, 0.3764], ["N", 0.3333, 0.5, 0.3764], ["N", 0.5, 0.8333, 0.3764], ["N", 0.5, 0.3333, 0.3764], ["N", 0.6667, 0.6667, 0.3764], ["N", 0.8333, 1.0, 0.3764], ["N", 0.6667, 0.1667, 0.3764], ["N", 0.8333, 0.5, 0.3764], ["N", 0.0, 0.8333, 0.3764], ["N", 1.0, 0.3333, 0.3764], ["H", 0.3333, 1.0, 0.3538], ["H", 0.1667, 0.1667, 0.3538], ["H", 0.3333, 0.5, 0.3538], ["H", 0.5, 0.8333, 0.3538], ["H", 0.6667, 0.6667, 0.3538], ["H", 0.6667, 0.1667, 0.3538], ["H", 0.8333, 0.5, 0.3538], ["H", 0.0, 0.8333, 0.3538], ["H", 1.0, 0.3333, 0.3538], ["Ga", 0.0002, 0.4999, 0.0015], ["Ga", 0.1675, 0.8357, 0.9996], ["Ga", 0.0048, 0.9997, 0.9995], ["Ga", 0.1674, 0.3316, 0.0009], ["Ga", 0.3324, 0.6633, 0.0022], ["Ga", 0.3368, 0.1693, 0.0012], ["Ga", 0.5018, 0.5007, 0.0006], ["Ga", 0.6732, 0.8326, 0.0004], ["Ga", 0.5011, 0.9931, 0.9997], ["Ga", 0.6638, 0.3272, 0.9994], ["Ga", 0.8367, 0.6641, 0.9991], ["Ga", 0.8304, 0.1653, 0.9993], ["N", 0.1682, 0.6696, 0.0145], ["N", 0.3369, 0.0004, 0.0134], ["N", 0.1685, 0.1668, 0.0146], ["N", 0.3329, 0.4979, 0.0152], ["N", 0.5021, 0.8281, 0.0144], ["N", 0.5024, 0.3343, 0.0146], ["N", 0.6711, 0.6653, 0.0139], ["N", 0.8379, 0.0021, 0.0137], ["N", 0.6647, 0.161, 0.0145], ["N", 0.831, 0.4942, 0.014], ["N", 0.0012, 0.8331, 0.0143], ["N", 0.9991, 0.3311, 0.0137], ["Ga", 0.1669, 0.6677, 0.0576], ["Ga", 0.334, 0.9999, 0.057], ["Ga", 0.1665, 0.1665, 0.0575], ["Ga", 0.3334, 0.4995, 0.0578], ["Ga", 0.5007, 0.8331, 0.0575], ["Ga", 0.5007, 0.3337, 0.0574], ["Ga", 0.6677, 0.6665, 0.0571], ["Ga", 0.8343, 0.0008, 0.0569], ["Ga", 0.6665, 0.166, 0.0572], ["Ga", 0.8323, 0.4991, 0.0571], ["Ga", 0.9999, 0.8334, 0.0571], ["Ga", 0.9995, 0.3325, 0.0572], ["N", 0.0, 0.5, 0.0715], ["N", 0.1667, 0.8333, 0.0715], ["N", 0.0, 0.0, 0.0715], ["N", 0.1667, 0.3333, 0.0715], ["N", 0.3333, 0.6667, 0.0715], ["N", 0.3333, 0.1667, 0.0715], ["N", 0.5, 0.5, 0.0715], ["N", 0.6667, 0.8333, 0.0715], ["N", 0.5, 0.0, 0.0715], ["N", 0.6667, 0.3333, 0.0715], ["N", 0.8333, 0.6667, 0.0715], ["N", 0.8333, 0.1667, 0.0715], ["Ga", 0.0, 0.5, 0.1148], ["Ga", 0.1667, 0.8333, 0.1148], ["Ga", 0.0, 0.0, 0.1148], ["Ga", 0.1667, 0.3333, 0.1148], ["Ga", 0.3333, 0.6667, 0.1148], ["Ga", 0.3333, 0.1667, 0.1148], ["Ga", 0.5, 0.5, 0.1148], ["Ga", 0.6667, 0.8333, 0.1148], ["Ga", 0.5, 0.0, 0.1148], ["Ga", 0.6667, 0.3333, 0.1148], ["Ga", 0.8333, 0.6667, 0.1148], ["Ga", 0.8333, 0.1667, 0.1148], ["N", 0.1667, 0.6667, 0.129], ["N", 0.3333, 1.0, 0.129], ["N", 0.1667, 0.1667, 0.129], ["N", 0.3333, 0.5, 0.129], ["N", 0.5, 0.8333, 0.129], ["N", 0.5, 0.3333, 0.129], ["N", 0.6667, 0.6667, 0.129], ["N", 0.8333, 1.0, 0.129], ["N", 0.6667, 0.1667, 0.129], ["N", 0.8333, 0.5, 0.129], ["N", 0.0, 0.8333, 0.129], ["N", 1.0, 0.3333, 0.129], ["Ga", 0.1667, 0.6667, 0.1722], ["Ga", 0.3333, 1.0, 0.1722], ["Ga", 0.1667, 0.1667, 0.1722], ["Ga", 0.3333, 0.5, 0.1722], ["Ga", 0.5, 0.8333, 0.1722], ["Ga", 0.5, 0.3333, 0.1722], ["Ga", 0.6667, 0.6667, 0.1722], ["Ga", 0.8333, 1.0, 0.1722], ["Ga", 0.6667, 0.1667, 0.1722], ["Ga", 0.8333, 0.5, 0.1722], ["Ga", 0.0, 0.8333, 0.1722], ["Ga", 1.0, 0.3333, 0.1722], ["N", 0.0, 0.5, 0.1864], ["N", 0.1667, 0.8333, 0.1864], ["N", 0.0, 0.0, 0.1864], ["N", 0.1667, 0.3333, 0.1864], ["N", 0.3333, 0.6667, 0.1864], ["N", 0.3333, 0.1667, 0.1864], ["N", 0.5, 0.5, 0.1864], ["N", 0.6667, 0.8333, 0.1864], ["N", 0.5, 0.0, 0.1864], ["N", 0.6667, 0.3333, 0.1864], ["N", 0.8333, 0.6667, 0.1864], ["N", 0.8333, 0.1667, 0.1864], ["Ga", 0.0, 0.5, 0.2296], ["Ga", 0.1667, 0.8333, 0.2296], ["Ga", 0.0, 0.0, 0.2296], ["Ga", 0.1667, 0.3333, 0.2296], ["Ga", 0.3333, 0.6667, 0.2296], ["Ga", 0.3333, 0.1667, 0.2296], ["Ga", 0.5, 0.5, 0.2296], ["Ga", 0.6667, 0.8333, 0.2296], ["Ga", 0.5, 0.0, 0.2296], ["Ga", 0.6667, 0.3333, 0.2296], ["Ga", 0.8333, 0.6667, 0.2296], ["Ga", 0.8333, 0.1667, 0.2296], ["N", 0.1667, 0.6667, 0.2438], ["N", 0.3333, 1.0, 0.2438], ["N", 0.1667, 0.1667, 0.2438], ["N", 0.3333, 0.5, 0.2438], ["N", 0.5, 0.8333, 0.2438], ["N", 0.5, 0.3333, 0.2438], ["N", 0.6667, 0.6667, 0.2438], ["N", 0.8333, 1.0, 0.2438], ["N", 0.6667, 0.1667, 0.2438], ["N", 0.8333, 0.5, 0.2438], ["N", 0.0, 0.8333, 0.2438], ["N", 1.0, 0.3333, 0.2438], ["H", 0.3333, 1.0, 0.2663], ["H", 0.1667, 0.1667, 0.2663], ["H", 0.3333, 0.5, 0.2663], ["H", 0.5, 0.8333, 0.2663], ["H", 0.6667, 0.6667, 0.2663], ["H", 0.6667, 0.1667, 0.2663], ["H", 0.8333, 0.5, 0.2663], ["H", 0.0, 0.8333, 0.2663], ["H", 1.0, 0.3333, 0.2663], ["O", 0.8547, 0.8837, 0.9038], ["Ti", 0.3009, 0.8853, 0.8872], ["O", 0.0339, 0.52, 0.9611], ["O", 0.5556, 0.8131, 0.7102], ["Zr", 0.8778, 0.0341, 0.9349], ["O", 0.1005, 0.5534, 0.9091], ["O", 0.7313, 0.7182, 0.8614], ["Ti", 0.0913, 0.3843, 0.7565], ["O", 0.524, 0.0347, 0.6598], ["O", 0.0052, 0.2094, 0.7664], ["O", 0.515, 0.2125, 0.7741], ["O", 0.5265, 0.3008, 0.7103], ["Ti", 0.1473, 0.7501, 0.8225], ["O", 0.4816, 0.4932, 0.9607], ["Zr", 0.2142, 0.5463, 0.8735], ["O", 0.5037, 0.396, 0.9011], ["O", 0.2426, 0.9626, 0.8163], ["Ti", 0.394, 0.6586, 0.7999], ["O", 0.6852, 0.8401, 0.9598], ["O", 0.0393, 0.7764, 0.7881], ["O", 0.1535, 0.1792, 0.8181], ["O", 0.1748, 0.3491, 0.9593], ["Ti", 0.4658, 0.1371, 0.7364], ["Zr", 0.4399, 0.024, 0.8014], ["O", 0.578, 0.0981, 0.714], ["O", 0.0988, 0.0002, 0.765], ["O", 0.7588, 0.8388, 0.7505], ["Ti", 0.2719, 0.3608, 0.8205], ["O", 0.1743, 0.6483, 0.7063], ["O", 0.6176, 0.6055, 0.7104], ["O", 0.2803, 0.4682, 0.9085], ["Ti", 0.7044, 0.9255, 0.8114], ["O", 0.0044, 0.7777, 0.8415], ["O", 0.0419, 0.5728, 0.8109], ["O", 0.4075, 0.0186, 0.8619], ["O", 0.4428, 0.6655, 0.7623], ["Zr", 0.0017, 0.6587, 0.6932], ["O", 0.2216, 0.1577, 0.9084], ["O", 0.0561, 0.8629, 0.713], ["O", 0.0278, 0.0407, 0.6605], ["O", 0.5242, 0.5211, 0.6591], ["Ti", 0.2274, 0.0227, 0.9337], ["O", 0.0168, 0.9936, 0.8584], ["O", 0.1373, 0.3338, 0.661], ["O", 0.0957, 0.1153, 0.7111], ["O", 0.1195, 0.3632, 0.8538], ["O", 0.325, 0.1453, 0.6583], ["Ti", 0.9369, 0.5678, 0.7779], ["Ti", 0.1733, 0.5002, 0.9412], ["O", 0.44, 0.4028, 0.8018], ["Ti", 0.1356, 0.8641, 0.7514], ["O", 0.7181, 0.9656, 0.8506], ["Ti", 0.9161, 0.7839, 0.8757], ["Zr", 0.3574, 0.352, 0.9334], ["O", 0.1665, 0.8523, 0.9584], ["O", 0.1287, 0.867, 0.9037], ["O", 0.2053, 0.7229, 0.86], ["O", 0.3377, 0.3205, 0.858], ["Zr", 0.6664, 0.0017, 0.6876], ["O", 0.9843, 0.1755, 0.9046], ["Ti", 0.5846, 0.3681, 0.8052], ["Ti", 0.1881, 0.5168, 0.6873], ["O", 0.3408, 0.6432, 0.6581], ["Zr", 0.0531, 0.9615, 0.8142], ["O", 0.8095, 0.1535, 0.9579], ["Ti", 0.671, 0.4895, 0.6886], ["Ti", 0.0097, 0.1859, 0.6862], ["O", 0.8453, 0.0688, 0.7124], ["Ti", 0.1552, 0.0077, 0.6847], ["Zr", 0.5248, 0.5308, 0.8679], ["O", 0.0188, 0.0143, 0.9587], ["O", 0.6358, 0.2795, 0.9603], ["O", 0.3218, 0.0583, 0.7075], ["O", 0.3753, 0.5671, 0.8435], ["O", 0.7517, 0.4921, 0.7881], ["O", 0.018, 0.6698, 0.7426], ["O", 0.8722, 0.6577, 0.9602], ["O", 0.6379, 0.8353, 0.6596], ["O", 0.0299, 0.5273, 0.6623], ["Ti", 0.4839, 0.1693, 0.6786], ["O", 0.6289, 0.3288, 0.6597], ["O", 0.3309, 0.7839, 0.8059], ["Zr", 0.1168, 0.1888, 0.8734], ["O", 0.5066, 0.9597, 0.9592], ["O", 0.6697, 0.9687, 0.9122], ["O", 0.5469, 0.6959, 0.8981], ["O", 0.6099, 0.002, 0.7951], ["Zr", 0.9406, 0.0243, 0.7481], ["Zr", 0.5118, 0.2358, 0.8709], ["O", 0.2299, 0.4652, 0.7909], ["O", 0.6533, 0.2336, 0.8947], ["O", 0.1317, 0.8462, 0.6621], ["O", 0.3225, 0.1783, 0.9604], ["O", 0.8374, 0.1466, 0.6613], ["O", 0.6134, 0.4328, 0.8469], ["O", 0.0766, 0.3553, 0.714], ["O", 0.3716, 0.7901, 0.9049], ["O", 0.58, 0.742, 0.8114], ["O", 0.8903, 0.6401, 0.8975], ["Ti", 0.7011, 0.8577, 0.8821], ["O", 0.9596, 0.4252, 0.7626], ["Zr", 0.63, 0.141, 0.9339], ["Zr", 0.511, 0.7921, 0.9358], ["Zr", 0.0113, 0.6732, 0.9329], ["O", 0.3904, 0.0483, 0.9179], ["O", 0.8812, 0.9671, 0.7976], ["O", 0.8237, 0.6331, 0.663], ["O", 0.3342, 0.9614, 0.7588], ["Ti", 0.5918, 0.716, 0.7376], ["O", 0.5476, 0.2058, 0.8268], ["Ti", 0.4907, 0.6472, 0.6796], ["O", 0.3273, 0.65, 0.9599], ["O", 0.3521, 0.5404, 0.7051], ["O", 0.8115, 0.5035, 0.7087]]}, "definitions": "The barrier for holes is the channel's valence edge less the insulator's, and that for electrons is the insulator's conduction edge less the channel's. By our own rule, the glass's valence edge passes over one filled level for every 20 anions, which in oxides usually puts it 0.2 to 0.7 eV under the highest, and with nitrogen can put it further. Its conduction edge passes over up to as many empty levels that are spread over fewer than ten atoms.", "run_times": ["r²SCAN and HSE06 on the channel's crystal (4 atoms): 11 s on 16 vCPUs (Intel Xeon).", "melt, quench and vibrations of the glass with PET-MAD, 6 runs (105 atoms): 2,243 to 2,755 s each on 4 vCPUs (AMD EPYC).", "r²SCAN relaxation of the glass in the DFT code, 6 runs (105 atoms): 144 to 437 s each on 16 vCPUs (AMD EPYC, Intel Xeon).", "levels of the glass in the DFT code, once with HSE06 and twice with dielectric-dependent PBE0, 6 runs (105 atoms): 324 to 544 s each on 16 vCPUs (AMD EPYC, Intel Xeon).", "melt and quench of the insulator on the channel with PET-MAD, 10 runs (282 atoms): 797 to 4,370 s each on 16 vCPUs (AMD EPYC, Intel Xeon).", "r²SCAN relaxation of the stack in the DFT code, 10 runs (372 atoms): 378 to 1,005 s each on 16 vCPUs (AMD EPYC, Intel Xeon)."]}